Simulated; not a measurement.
{"formula": "SbOF", "space_group": "P2_1/m", "property": "refractive index and optical absorption", "method": {"name": "r²SCAN+rVV10 by independent particles, moved to HSE06's gap, without excitons, local fields, phonons or spin–orbit coupling", "program": "dft", "known_error": "In our tests on 54 crystals with direct gaps over 1.2 eV, it missed the refractive index measured below the gap by 3% on average, while Abbe numbers were about a quarter too high, and absorption near the edge was often only half the measured."}, "notes": ["Local fields would lower the index and the absorption most for light polarised perpendicular to its chains. If p, d or f levels of Sb form a band edge, spin–orbit coupling mixes them, which can brighten a weak or forbidden transition, though not one that parity forbids, and can shrink the spread between polarisations.", "Coordinates of k are in the reciprocal axes of the conventional cell.", "The remaining notes are on the crystal's structure and ground state.", "The gap in r²SCAN+rVV10 is typically 20 to 30% too narrow, by our tests."], "caution": "The crystal's structure or ground state is in some doubt; see the notes after the results.", "values": {"refractive_index_at_long_wavelengths": 1.93, "electronic_permittivity": 3.74, "refractive_index_at_589_nm": 1.99, "refractive_index_at_589_nm_by_polarisation": {"at 13° from a": 1.88, "at 14° from c": 1.95, "along b": 2.14}, "birefringence_at_long_wavelengths": 0.233, "birefringence_at_589_nm": 0.261, "abbe_number": 24, "onset_of_direct_absorption_at_1_per_μm_eV": 4.4, "onset_above_band_gap_eV": 0.13, "onset_of_direct_absorption_at_10_per_μm_eV": 4.98, "direct_absorption_at_589_nm_per_μm": 0, "efficiency_of_an_ideal_solar_cell_0.5_μm_thick_by_direct_absorption_percent": 0.0}, "structure": {"cell": {"a": 4.959, "b": 4.087, "c": 5.608, "beta": 116.84}, "sites": [["Sb", "2e", 0.1501, 0.25, 0.2639], ["O", "2e", 0.9636, 0.25, 0.8643], ["F", "2e", 0.7661, 0.25, 0.2862]], "relaxed_in": "r²SCAN+rVV10", "starting_structure": "a calculated one from the Alexandria database"}, "ground_state": {"method": "r²SCAN+rVV10", "program": "dft", "energy_above_hull_meV_per_atom": 21, "magnetic_order": "none"}, "notes_on_the_results": {"notes": ["Every transition is moved up by 0.69 eV, which makes the least direct gap 4.37 eV, as in HSE06. The band gap in HSE06 is 4.28 eV, and without phonons nothing is absorbed between the two.", "The transition across r²SCAN+rVV10's least direct gap, at a point near k = (0.42, 0, −0.33), is weak: its Kane energy 2|p|²/m is 0.68 eV, as a mean over polarisations. The first transition at that point whose mean Kane energy is 1 eV or more lies 1.12 eV higher.", "Some polarisation reaches 1 per μm at 4.37 eV, and at 4.81 eV all of them do, a spread of 0.44 eV. The first polarisation lies at 14° from a and the last nearly perpendicular to the ab plane, 68° apart.", "Up to 11 eV, the mean ε₂, smoothed by 0.1 eV, has peaks of 5.0 at 6.1 eV, 4.9 at 7.5 eV and 3.6 at 9.7 eV.", "The onsets share the error of HSE06's gap. In our tests on crystals other than halides to which it gave 4 to 6 eV, HSE06 missed 14 measured band gaps by 0.4 eV on average, nearly always too narrow, and 28 edges of absorption by as much, either way.", "The remaining notes are on the crystal's structure and ground state.", "The crystal's relaxation moved far from the starting structure.", "The crystal lies 21 meV per atom above another structure of this formula, a measured one (COD 1528321) in space group Pnma."]}, "run_times": {"this_property": ["HSE06 single point with band energies (6 atoms, 75 k-points, bands at 6 k-points): 8 s on 16 vCPUs (Intel Xeon).", "r²SCAN+rVV10 single point with independent-particle optics (6 atoms, 160 k-points, 50 bands, k·p interpolation between the k-points): 34 s on 4 vCPUs (Intel Xeon).", "r²SCAN+rVV10 single point with independent-particle optics (6 atoms, 160 k-points, 1 k-point for the optics, 12 empty bands): 13 s on 4 vCPUs (Intel Xeon).", "Together these used 5.3 vCPU-minutes."]}}